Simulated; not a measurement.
{"formula": "Cu2Al2Te3Se", "space_group": "C2", "property": "point defect", "of": {"defect": "Cu vacancy"}, "method": {"name": "r²SCAN+rVV10 supercell at one k-point, searched from several starting structures in PBEsol, corrected for its size, and set against HSE06's band edges", "program": "VASP 6.6.1, with our DFT code for the band edges and the permittivity, and pydefect 0.10.1 for the correction", "known_error": "This sort of defect wasn't checked systematically, but donors' levels deeper than 0.1 eV were 0.4 eV from measured ones on average, and anion vacancies' 0.6 eV; formation energies were 0.5 eV off for Schottky and Frenkel pairs, nearly all in halides, and a like calculation of neutral oxygen vacancies was 0.8 eV off."}, "notes": ["Charges from +1 to −1 were calculated, in a supercell of 48 atoms whose images lie 11.0 Å apart. There, at one mean-value k-point, away from Γ, VASP relaxed six defect structures with PBEsol, and then, with r²SCAN+rVV10, the best at each charge that the defect held. A relaxation stops, often at its first step in the second functional, once it is predicted to gain under 4 meV more in the first or 8 meV in the second, and that gain is counted. One that runs out of steps may have up to 50 meV left. The size correction (after Kumagai and Oba) uses a static permittivity of 9.7 to 10.1 by axis.", "The remaining notes are on the crystal's structure and ground state.", "r²SCAN+rVV10 puts Cu's and Ag's filled d levels too high, so such a compound's gap is typically 0.6 to 1.1 eV too narrow, and can close."], "values": {"host_band_gap_eV": 2.05, "stable_charges": [0, -1], "transition_levels": [{"charges": "0/-1", "above_valence_band_eV": 0.06, "below_conduction_band_eV": 1.99, "kind": "shallow acceptor"}], "formation_energy_with_fermi_level_at_valence_band_top_eV": {"0": 0.7, "-1": 0.76}, "formation_energy_with_fermi_level_in_mid_gap_eV": -0.27, "growth_for_these_energies": {"favours_the_defect": "most", "chemical_potentials_from_elements_at_0_K_eV": {"Cu": -0.09}, "in_equilibrium_with": ["the phases into which the crystal would decompose, in its place", "solid CuAlSe₂ from the Materials Project", "solid CuAlTe₂ from the Materials Project", "solid Cu₅Te₄ from our own calculations", "solid CuAl₅Se₈ (structure by analogy)"]}, "opposite_growth": {"chemical_potentials_from_elements_at_0_K_eV": {"Cu": 0.0}, "in_equilibrium_with": ["the phases into which the crystal would decompose, in its place", "elemental Cu"], "adds_to_formation_energy_eV": 0.09}}, "structure": {"cell": {"a": 13.076, "b": 5.901, "c": 5.909, "beta": 116.39}, "sites": [["Cu", "4c", 0.1195, 0, 0.8569], ["Al", "4c", 0.1204, 0.474, 0.3827], ["Te", "2a", 0, 0.7421, 0], ["Te", "4c", 0.2498, 0.7359, 0.7594], ["Se", "2b", 0, 0.236, 0.5]], "relaxed_in": "r²SCAN+rVV10", "starting_structure": "a calculated one from the Open Quantum Materials Database"}, "ground_state": {"method": "r²SCAN+rVV10", "program": "our DFT code", "energy_above_hull_meV_per_atom": 13, "magnetic_order": "none"}, "notes_on_the_results": {"notes": ["Aligned by the mean electrostatic potential, HSE06's valence-band top lies 0.53 eV below r²SCAN+rVV10's, and its conduction-band bottom 0.10 eV above r²SCAN+rVV10's, whose gap is 1.42 eV with the supercell's settings. These values leave out spin–orbit coupling, which narrows the ground state's gap by 0.10 eV. Unless it is said below, a deep level stays put while those edges move, so its depth changes by that edge's shift.", "The level (0/−1) is shallow: no deeper state of its hole was found by a search that began in PBEsol, and a hydrogen-like model with a calculated band mass of 0.43 free-electron masses binds it by roughly 0.06 eV.", "At a charge of −1, its nearest Se (at first 2.43 Å away) moves about 0.05 Å inwards, and its 3 nearest Te (at first 2.57 Å away) move about 0.15 Å inwards.", "These energies put the crystal 13 meV per atom above its competing phases of other formulas, which is within the functional's error, so it is taken as level with them, which narrows the chemical potentials' range or fixes them.", "With the Fermi level less than 1.29 eV below the conduction-band bottom its energy is below zero, so it would form until it had pushed the Fermi level back."]}, "run_times": {"this_property": ["Our DFT code, r²SCAN single point, 2 runs (8 atoms): 12 s (48 k-points) and 21 s (200 k-points) on 4 vCPUs (AMD EPYC).", "Our DFT code, r²SCAN single point with band energies, 3 runs (8 atoms): from 11 s (48 k-points, bands at 20 k-points) to 24 s (48 k-points, bands at 106 k-points) on 4 vCPUs (AMD EPYC), summing to 57 s.", "Our DFT code, HSE06 single point with band energies (8 atoms, 75 k-points, bands at 3 k-points): 2.0 min on 16 vCPUs (AMD EPYC).", "Our DFT code, r²SCAN DFPT Γ-point phonons, permittivity and Born charges with their ground state (8 atoms, 128 k-points, further k-points of its own for the field's response): 1.7 min on 16 vCPUs (AMD EPYC).", "pydefect, finite-size charge corrections, 5 runs: 2 to 3 s each on 4 vCPUs (AMD EPYC), summing to 14 s.", "Its runs, timed or not, include those on the perfect crystal, and any on an element, but not those behind its hull of competing phases."]}}